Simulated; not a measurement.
{"formula": "Na5BiSe4", "space_group": "Immm", "property": "spin–orbit splittings at the band edges", "method": {"name": "r²SCAN with spin–orbit coupling", "program": "dft", "known_error": "In our tests on 11 semiconductors with no atom heavier than tellurium, r²SCAN's split-off energies were typically 5% under the measured ones (in Carrier and Wei, arXiv:cond-mat/0403409), while its gaps are usually too narrow, and its spin splittings have had only one test against measurement (Sakano et al., arXiv:1205.3005)."}, "notes": ["The bands, and so the gap, were made self-consistent with spin–orbit coupling, with no atom moved.", "The crystal has an inversion, which with time reversal keeps every level twofold, so no band's spins are split.", "Coordinates of k are in the reciprocal axes of the conventional cell.", "The remaining notes are on the crystal's structure and ground state.", "Without spin–orbit coupling, the gap in r²SCAN+rVV10 of a compound of Pb, Bi or Po can be far wider than the real one, as it is in PbTe and Bi₂Te₃.", "With spin–orbit coupling a gap in r²SCAN+rVV10 is usually too narrow, so it needn't be nearer the real one than the gap without."], "values": {"r²SCAN_gap_without_the_coupling_eV": 1.63, "r²SCAN_gap_with_the_coupling_eV": 1.28, "valence_top_at": "near k = (0.17, 0.49, 0.32)", "conduction_bottom_at": "zone-boundary point k = (0, 0.5, 0.5)", "valence_spin_splitting_meV": 0, "valence_spin_splitting_coefficient_α_eV_Å": 0, "conduction_spin_splitting_meV": 0, "conduction_spin_splitting_coefficient_α_eV_Å": 0}, "structure": {"cell": {"a": 4.394, "b": 7.91, "c": 15.745}, "sites": [["Na", "2a", 0, 0, 0], ["Na", "8l", 0, 0.2276, 0.3243], ["Bi", "2d", 0.5, 0, 0.5], ["Se", "4h", 0, 0.2562, 0.5], ["Se", "4j", 0.5, 0, 0.3052]], "relaxed_in": "r²SCAN+rVV10", "starting_structure": "a calculated one from the Alexandria database"}, "ground_state": {"method": "r²SCAN+rVV10", "program": "dft", "energy_above_hull_meV_per_atom": 67, "magnetic_order": "none"}, "notes_on_the_results": {"notes": ["Without the coupling, the conduction edge at the zone-boundary point k = (0, 0.5, 0.5) has three levels within 1.78 eV. With it, the second pair of levels there lies 1.53 eV higher than the first, and the third 2.36 eV higher. The closest fit to one threefold level has a split-off energy of 1.32 eV. That doesn't count as a value, since levels so far apart may be unrelated, and fit by chance.", "Without the coupling, the valence edge isn't a threefold level that lies clear of the other bands, so it gets no split-off energy."]}, "run_times": {"this_property": ["r²SCAN single point, 2 runs (10 atoms): 9 s (135 k-points) and 10 s (40 k-points) on 4 vCPUs.", "r²SCAN single point with band energies, 2 runs (10 atoms, 40 k-points): 11 s (bands at 44 k-points) and 13 s (bands at 15 k-points) on 4 vCPUs.", "r²SCAN+SOC single point with band energies (10 atoms, 40 k-points, with a search for the band edges over many further k-points): 12 s on 16 vCPUs (Intel Xeon).", "Together these used 6.1 vCPU-minutes."]}}